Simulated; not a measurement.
{"formula": "VOCl", "space_group": "Pmmn", "property": "the band gap in LAK, TASK, mTASK or HLE17, semilocal stand-ins for a hybrid", "method": {"name": "a meta-GGA made for gaps, starting from the crystal as relaxed in r²SCAN+U+rVV10 (U = 1 eV on V)", "program": "VASP 6.6.1", "settings": {"functional": "mTASK"}, "run_in": "mTASK", "in_general": "Each meta-GGA is self-consistent on the ground state's structure and magnetic order, without spin–orbit coupling. In our tests against measured gaps, mean errors for s–p semiconductors and wide-gap insulators were: TASK +0.1 and −0.5 eV, mTASK +0.4 and +0.5, LAK −0.2 and −2.4, HLE17 −0.3 and −1.7, and r²SCAN −0.6 and −2.5. All were low for oxides with empty d shells, and TASK averaged −0.7 in oxides and fluorides. VASP gives the levels, and our own scripts find the band edges. Any check in GPAW calls Libxc through a wrapper of our own for LAK and HLE17, and makes some of its PAW files afresh."}, "structure": {"origin_choice": 2, "cell": {"a": 3.31, "b": 3.753, "c": 7.917}, "sites": [["V", "2a", 0.25, 0.25, 0.1166], ["O", "2b", 0.25, 0.75, 0.0457], ["Cl", "2b", 0.25, 0.75, 0.6687]], "relaxed_in": "r²SCAN+U+rVV10 (U = 1 eV on V)", "starting_structure": "a measured one from the Crystallography Open Database"}, "values": {"band_gap_in_mTASK_in_eV": 1.6, "excess_of_the_least_direct_gap_over_the_band_gap_in_mTASK_in_eV": 0.02}, "notes_on_the_results": {"notes": ["Band gap in mTASK, by VASP, on the structure and in the magnetic order that r²SCAN+U+rVV10 gave: 1.60 eV, indirect. The least direct gap is 1.62 eV. That is in the zone of the magnetic cell, which is twice as large as the crystal's primitive cell and folds its bands. It has no U, but was started by a run in r²SCAN with one, in the ground state's filling of the d orbitals, and kept that filling.", "Band gap in r²SCAN+U+rVV10 itself, by our DFT code in the ground state: 1.56 eV, indirect.", "Moments within atomic spheres in mTASK: V 1.60 μB (r²SCAN+U+rVV10 has 1.51)."]}, "run_times": {"this_calculation": ["VASP, mTASK ground state and band-edge search, including its r²SCAN+U start (12 atoms, 63 k-points, spin-polarised): 20 min on 16 vCPUs (AMD EPYC)."]}}